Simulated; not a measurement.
{"formula": "Sr3In4Ga2", "space_group": "C2/m", "property": "Bader charges", "method": {"name": "r²SCAN, with Bader's analysis of the density", "program": "our DFT code", "known_error": "In our tests on over 100 crystals, our DFT code's and VASP's mean charges of an element differed by 0.01 e in the median, and by about 0.3 e at most, in perchlorates, where our DFT code's match a calculation with all the electrons."}, "notes": ["Sites are numbered by element in the order of the structure's list, and are given only where an element's atoms differ by 0.05 e or more.", "A Bader charge is not an oxidation state: in a salt it's usually smaller, and in an alloy it also counts how the atoms share the space.", "Our own script averages the atoms' charges, and gives any maximum of the density on a bond between two like atoms of a non-metal or metalloid to those atoms.", "Electrons between the atoms, as in an electride, count as an atom's unless the density has a maximum there."], "structure": {"cell": {"a": 11.719, "b": 4.873, "c": 9.429, "beta": 105.9}, "sites": [["Sr", "2a", 0, 0, 0], ["Sr", "4i", 0.3643, 0, 0.3171], ["In", "4i", 0.1016, 0, 0.4262], ["In", "4i", 0.283, 0, 0.9394], ["Ga", "4i", 0.331, 0, 0.6705]], "relaxed_in": "r²SCAN", "starting_structure": "a calculated one from the Alexandria database"}, "values": {"mean_charges_e": {"Sr": 1.34, "In": -0.69, "Ga": -0.63}, "charges_of_unlike_sites_e": {"In1": -0.53, "In2": -0.85}, "mean_basin_volumes_Å3": {"Sr": 21.4, "In": 34.8, "Ga": 27.8}}, "ground_state": {"method": "r²SCAN", "program": "our DFT code", "energy_above_hull_meV_per_atom": 74, "magnetic_order": "none"}, "run_times": {"this_property": ["Our DFT code, r²SCAN single point with Bader charges (9 atoms, 400 k-points): 13 s on 16 vCPUs (Intel Xeon)."]}}